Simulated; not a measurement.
{"property": "how strain changes a hop's barrier", "host": "zinc-blende GaAs", "formula": "GaAs", "defect": "Zn on a site of Ga paired with a vacancy of Ga", "symbol": "Zn_Ga–v_Ga", "method": "Plane-wave PAW DFT, in a supercell of 256 sites with one k-point away from Γ, Gaussian smearing of 0.01 eV and no symmetry, at 0 K and without vibrations, dispersion or spin–orbit coupling. The starts are the lowest form and the highest saddle of the lowest path for long-range travel that a search with elastic bands had found in r²SCAN, without strain and with an older build. That path keeps the vacancy within 5.6 Å of the guest. r²SCAN relaxed the atoms to 0.005 eV/Å without strain, and to 0.01 at each strain of the series. The saddle, to twice those forces, came from a minimum-mode search that tested its curvature and order once but not its ends, and was mostly followed by relaxations across that mode and our own Newton steps along it. HSE06 and PBEsol each moved the atoms again, without strain. Each method has its own lattice and elastic constants, and its cutoff's middle is 450 eV in r²SCAN, 390 eV in HSE06 and 390 eV in PBEsol. Each relaxed cell was searched for lower electronic states. A strained one starts from the unstrained structure and magnetic order, so another form may come lower under strain. Dipoles come from the stress less the perfect supercell's, averaged over the defect's own symmetry. Charged formation energies have Kumagai and Oba's correction, with r²SCAN's static permittivity and its slope in the strain. Their dipoles take the band edge's own slope, in place of the program's estimated offset. A barrier is a plain difference of energies.", "known_error": "This kind missed its check against measurements. The main methods missed five measured migration volumes, all small, by 93% of their mean size on average. Only one was in a host with a gap, germanium, where r²SCAN has the right sign but over twice the size. No saddle's anisotropy was checked. A migration volume can depend on the supercell's size, mostly in oxides and Ge. In r²SCAN a larger supercell changed 13 of 77 migration volumes by over 10% and 0.5 Å³, with a median of 19% among those. Ten of them were among the 32 in oxides, and two among the five in Ge.", "definitions": "Strain and stress are positive in tension. The conventional cell's a lies along x and its b in the plane of x and y, and tensors are listed as xx, yy, zz, yz, xz and xy. The elastic dipole is minus the formation energy's slope in the strain, with the atoms' chemical potentials fixed. The relaxation volume is that energy's slope in the pressure, where 1 Å³ is 6.24 meV/GPa. It's the crystal's change of volume at a fixed number of sites. An atom's listed neighbours are only its nearest, and may leave out bonds that are over about a tenth longer. So these volumes and the series leave out the new site that a vacancy's atom may take elsewhere, which its formation volume and enthalpy would include. A charged defect's values depend on where its electrons go, and have the Fermi level tied to the valence band's top unless they name the conduction band. Where a strain splits either edge, dipoles and slopes take its mean. The barrier is the saddle's energy over the lowest form's, which needn't lie beside it, and leaves out the defect's formation. The migration dipole is the saddle's less the mean over the lowest form's orientations, and a positive migration volume means that pressure raises the barrier. Under biaxial strain the crystal is a film on the named plane with a free face, and under uniaxial stress a bar along the named direction with free sides, both by linear elasticity. Slopes are for the printed orientation under each equivalent plane or direction. The series takes at each sign the one that lowers the energy most, as if the defect could turn, and does so for the form and the saddle separately, so it gives the easiest copy of this hop, which needn't be enough for long-range travel. The barrier's slopes hold only while a strain splits the lowest form's orientations by less than kT.", "notes": ["The guest and the vacancy have formal charges of one sign, so the pair may not stay together.", "Another saddle on the path lay within 0.15 eV of this one, and could become the highest under strain.", "At the charge -4: In the search this pair lay above its separated parts at every Fermi level, so it isn't bound, and would last only while they can't move.", "This charge needn't be the stable one at a given Fermi level.", "In r²SCAN the correction for the charge's images gives +6 Å³ of the relaxation volume of the lowest form, which is less sure for that.", "In r²SCAN the correction for the charge's images gives +6 Å³ of the relaxation volume of the saddle, which is less sure for that."], "host_crystal": {"space_group": "F-43m", "a_b_c_Å": {"r²SCAN": [5.668, 5.668, 5.668], "HSE06": [5.684, 5.684, 5.684], "PBEsol": [5.659, 5.659, 5.659]}, "volume_per_atom_Å3": {"r²SCAN": 22.76, "HSE06": 22.95, "PBEsol": 22.66}, "bulk_modulus_GPa": {"r²SCAN": 72, "HSE06": 72, "PBEsol": 69}, "elastic_constants_in_r²SCAN_GPa": {"C11": 117, "C12": 50, "C44": 60}, "band_gap_eV": {"r²SCAN": 0.96, "HSE06": 1.28, "PBEsol": 0.43}, "gap_under_pressure_meV_per_GPa": {"r²SCAN": 110.7, "HSE06": 117.0, "PBEsol": 107.0}}, "lowest_form": {"charge": -4, "net_spin_μB": 0, "structure_in_r²SCAN": {"point_group_within_0.04_Å": "m", "in_words": "One Zn has 4 As at 2.41 to 2.47 Å, and lies 0.18 Å from a site of Ga, which in the perfect crystal has 4 neighbours at a mean 2.45 Å. A site of Ga, which in the perfect crystal has 4 neighbours at a mean 2.45 Å, is empty, with 4 As at 2.16 to 2.19 Å from its middle.", "nearest_atoms_Å": ["Zn 1.37 -1.37 0.05", "As -0.13 0.13 1.21", "As -2.62 2.62 1.20", "As -2.62 0.10 -1.32", "As -0.10 2.62 -1.32", "As 2.85 -2.85 1.35", "As 2.83 -0.05 -1.45", "As 0.05 -2.83 -1.45"]}, "Bader_charges_and_volumes_in_r²SCAN": "Zn +0.56 e and 15.9 Å³; the perfect host's As -0.77 e and 28.9 Å³; the perfect host's Ga +0.77 e and 16.6 Å³", "elastic_dipole_eV": {"r²SCAN": [-5.3, -5.3, -4.8, -0.1, 0.1, 0.3], "HSE06": [-5.1, -5.1, -4.6, -0.1, 0.1, 0.3], "PBEsol": [-7.7, -7.7, -7.4, -0.1, 0.1, 0.3]}, "relaxation_volume_Å3": {"r²SCAN": -11.4, "HSE06": -11.0, "PBEsol": -17.6}, "relaxation_volume_with_the_Fermi_level_at_the_conduction_band_Å3": {"r²SCAN": -82.4, "HSE06": -86.0, "PBEsol": -86.1}}, "saddle": {"charge": -4, "net_spin_μB": 0, "structure_in_r²SCAN": {"point_group_within_0.04_Å": "1", "in_words": "One Zn has 4 As at 2.38 to 2.50 Å, and lies 0.22 Å from a site of Ga, which in the perfect crystal has 4 neighbours at a mean 2.45 Å. One Ga lies between the sites, with 1 As at 2.36 Å and 3 As at 2.60 to 2.76 Å. A site of Ga, which in the perfect crystal has 4 neighbours at a mean 2.45 Å, is empty, with 1 As at 2.14 Å, 2 As at 2.30 to 2.31 Å and 1 As at 3.14 Å from its middle. A site of Ga, which in the perfect crystal has 4 neighbours at a mean 2.45 Å, is empty, with 4 As at 2.19 to 2.45 Å from its middle. The host's other largest moves are As by 0.69 Å and As by 0.31 Å.", "nearest_atoms_Å": ["Zn 1.18 -2.09 1.05", "Ga -0.41 0.31 -0.19", "As 2.25 2.15 -3.07", "As -3.08 2.13 2.27", "As -0.82 2.63 0.00", "As -0.37 -0.47 -3.05", "As 2.23 -0.46 -0.42", "As -3.00 -0.53 -0.47", "As 2.51 -3.47 2.46", "As -0.29 -0.57 2.25", "As -0.38 -3.35 -0.44"]}, "Bader_charges_and_volumes_in_r²SCAN": "Zn +0.54 e and 15.4 Å³; Ga +0.79 e and 16.5 Å³", "elastic_dipole_eV": {"r²SCAN": [-7.9, -0.5, -6.7, 0.5, 2.0, 0.2], "HSE06": [-7.9, -0.5, -6.5, 0.4, 2.0, 0.3], "PBEsol": [-9.7, -3.3, -9.0, 0.2, 2.2, 0.1]}, "relaxation_volume_Å3": {"r²SCAN": -11.1, "HSE06": -11.0, "PBEsol": -17.0}, "relaxation_volume_with_the_Fermi_level_at_the_conduction_band_Å3": {"r²SCAN": -82.0, "HSE06": -86.0, "PBEsol": -85.5}}, "hop": {"largest_moves_between_its_ends": "Ga by (-2.7, 0.0, 2.7) Å", "barrier_eV": {"r²SCAN": 2.02, "HSE06": 2.04, "PBEsol": 1.8}, "migration_dipole_eV": {"r²SCAN": [-2.7, 4.7, -1.5, 0.5, 2.0, 0.2], "HSE06": [-2.9, 4.5, -1.6, 0.4, 2.0, 0.3], "PBEsol": [-2.1, 4.3, -1.4, 0.2, 2.2, 0.1]}, "migration_volume_Å3": {"r²SCAN": 0.4, "HSE06": 0.0, "PBEsol": 0.6}, "slopes_of_the_barrier": {"meV_per_%_of_biaxial_strain": {"(0 0 1)": {"r²SCAN": -33, "HSE06": -29, "PBEsol": -34}, "(0 1 0)": {"r²SCAN": 83, "HSE06": 83, "PBEsol": 73}, "(1 0 0)": {"r²SCAN": -55, "HSE06": -54, "PBEsol": -48}}, "meV_per_%_of_strain_under_uniaxial_stress": {"[1 1 0]": {"r²SCAN": -18, "HSE06": -17, "PBEsol": -18}, "[1 -1 0]": {"r²SCAN": -15, "HSE06": -11, "PBEsol": -15}, "[1 0 -1]": {"r²SCAN": 61, "HSE06": 61, "PBEsol": 58}, "[0 1 1]": {"r²SCAN": -32, "HSE06": -31, "PBEsol": -26}, "[0 1 -1]": {"r²SCAN": -22, "HSE06": -22, "PBEsol": -21}, "[1 0 1]": {"r²SCAN": 20, "HSE06": 20, "PBEsol": 14}}}, "classical_rates_with_an_assumed_prefactor_of_1e13_per_s": {"at_400_°C": {"log10_of_hops_per_s": {"r²SCAN": -2.1, "HSE06": -2.3, "PBEsol": -0.4}, "factor_at_1_GPa_of_pressure": {"r²SCAN": 0.96, "HSE06": 1.0, "PBEsol": 0.94}, "range_of_the_methods_in_decades": 1.8}}}, "agreement_of_the_methods": "Each of the defect's volumes and slopes has 3 methods. Of the 14 that aren't close to zero, they differ on the sign of 1 (the migration volume), and their range is a median 14% of the largest size.", "series_in_r²SCAN": {"hydrostatic_pressure": {"volume_change_%": [-1.5, 0.0, 1.5], "pressure_GPa": [1.13, 0.0, -1.05], "lowest_form": {"mean_distance_from_Zn_to_its_4_nearest_As_Å": [2.443, 2.455, 2.468], "mean_distance_from_an_empty_site_of_Ga_to_its_neighbours_Å": [2.147, 2.179, 2.212]}, "saddle": {"mean_distance_from_Zn_to_its_4_nearest_As_Å": [2.427, 2.436, 2.445], "mean_distance_from_an_empty_site_of_Ga_to_its_neighbours_less_any_that_has_left_its_site_Å": [2.364, 2.389, 2.414]}, "barrier_eV": [2.021, 2.02, 2.017]}, "biaxial_strain_on_(0 0 1)_unless_another_is_named": {"strain_%": [-2.0, -1.0, 0.0, 1.0, 2.0], "stress_GPa": [-2.68, -1.29, 0.0, 1.2, 2.31], "volume_change_per_unit_strain": 1.15, "lowest_form": {"plane": ["(0 0 1)", "(0 0 1)", null, "(0 1 0)", "(0 1 0)"], "mean_distance_from_Zn_to_its_4_nearest_As_Å": [2.438, 2.447, 2.455, 2.466, 2.476], "mean_distance_from_an_empty_site_of_Ga_to_its_neighbours_Å": [2.136, 2.157, 2.179, 2.205, 2.232]}, "saddle": {"plane": ["(0 1 0)", "(0 1 0)", null, "(1 0 0)", "(1 0 0)"], "mean_distance_from_Zn_to_its_4_nearest_As_Å": [2.422, 2.429, 2.436, 2.441, 2.45], "mean_distance_from_an_empty_site_of_Ga_to_its_neighbours_less_any_that_has_left_its_site_Å": [2.353, 2.371, 2.389, 2.409, 2.429]}, "barrier_eV": [1.856, 1.94, 2.02, 1.957, 1.875]}, "uniaxial_stress_along_[1 1 0]_unless_another_is_named": {"strain_%": [-1.0, 0.0, 1.0], "stress_GPa": [-1.26, 0.0, 1.19], "volume_change_per_unit_strain": 0.56, "lowest_form": {"direction": ["[1 -1 0]", null, "[0 1 -1]"], "mean_distance_from_Zn_to_its_4_nearest_As_Å": [2.452, 2.455, 2.46], "mean_distance_from_an_empty_site_of_Ga_to_its_neighbours_Å": [2.169, 2.179, 2.191]}, "saddle": {"direction": ["[1 0 -1]", null, "[0 1 1]"], "mean_distance_from_Zn_to_its_4_nearest_As_Å": [2.434, 2.436, 2.44], "mean_distance_from_an_empty_site_of_Ga_to_its_neighbours_less_any_that_has_left_its_site_Å": [2.377, 2.389, 2.399]}, "barrier_eV": [1.962, 2.02, 1.987]}}, "run_times": ["r²SCAN relaxation and search for lower states of the perfect supercell, in the DFT code (256 atoms): 281 s on 32 vCPUs (AMD EPYC).", "r²SCAN relaxation and search for lower states, in the DFT code (255 atoms): 682 s on 32 vCPUs (AMD EPYC 9755).", "r²SCAN relaxations and searches for lower states under strain of the perfect supercell, in the DFT code, 8 runs (256 atoms): 473 to 864 s each on 32 vCPUs (AMD EPYC).", "r²SCAN relaxations and searches for lower states under strain, in the DFT code (255 atoms): 4,041 s on 32 vCPUs (AMD EPYC 9755).", "r²SCAN saddle search and search for lower states, in the DFT code (255 atoms): 2,506 s on 32 vCPUs (AMD EPYC 9755).", "r²SCAN saddle searches and searches for lower states under strain, in the DFT code (255 atoms): 5,528 s on 32 vCPUs (AMD EPYC 9755).", "HSE06 relaxation and search for lower states of the perfect supercell, in the DFT code (256 atoms): 90 s on one H200.", "HSE06 relaxation and search for lower states, in the DFT code (255 atoms): 103 s on one H100.", "HSE06 saddle search and search for lower states, in the DFT code (255 atoms): 114 s on one H100.", "PBEsol relaxation and search for lower states of the perfect supercell, in the DFT code (256 atoms): 171 s on 32 vCPUs (AMD EPYC).", "PBEsol relaxation and search for lower states, in the DFT code (255 atoms): 373 s on 32 vCPUs (AMD EPYC 9755).", "PBEsol saddle search and search for lower states, in the DFT code (255 atoms): 598 s on 32 vCPUs (AMD EPYC 9755)."]}